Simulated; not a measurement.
{"material": "amorphous Be₀.₉Si₀.₁O₁.₁ on monolayer WS₂", "family": "amorphous insulators on monolayer channels", "design": {"channel": "WS2", "host": "Be", "guest": "Si", "share": 0.1, "nitrogen": 0}, "what": "one cell of amorphous Be₀.₉Si₀.₁O₁.₁", "formula": "Be62O76Si7", "method": "Quenched from the melt with the learned potential PET-MAD, which also gave the vibrations, and relaxed with its cell in r²SCAN (our DFT code). The gap with vibrations is from one snapshot, so its difference from the gap at rest is noisy. A gap is at Γ. It passes over one filled level for every 20 anions, and up to as many empty ones that are spread over fewer than ten atoms. The optical permittivity is from r²SCAN in VASP.", "check_against_measurements": {"summary": "This method failed its check, against 20 barriers for holes by photoemission on MoS₂ and WS₂ of one or more layers. A change of insulator was 1.31 eV off (root mean square), where 0.5 was allowed and predicting no change gives 1.28. The values were 1.0 eV off, and the worst, one each of TiO₂ and ZnO, 2.5 eV. Three changes of channel on silica were 0.95 eV off, against 0.57. Six conduction edges by internal photoemission were from 0.4 eV too low to 1.4 eV too high. These figures are from before hydrogen was tethered to the anions in the melt. The channel's gap, which the barrier for electrons subtracts, is unchecked, as are the density, the permittivity and the bonds.", "properties": {}}, "caveats": ["By our own rule, a cell is partly crystallised if its cations' strongest Bragg peak is over half a perfect crystal's. Glassy ones have 0.15 to 0.4 of it, and some lie between.", "The hybrid's gaps of these glasses can miss those of real films by about 2 eV either way. Silica's is 9.9 eV against a measured 8.9 (Afanas'ev and Stesmans, 2000)."], "quench_ps": 14.7, "partly_crystallised": false, "density_g_cm3": 2.28, "optical_permittivity_zz": 2.5, "gap_ev": {"r2scan": 5.384, "hse06": 6.49, "dielectric_dependent_pbe0": 8.738, "dielectric_dependent_pbe0_with_vibrations": 8.159}, "cations": {"Be": {"anions_around": 3.484, "median_bond_angstrom": 1.597}, "Si": {"anions_around": 4.0, "median_bond_angstrom": 1.633}}, "largest_force_left_ev_angstrom": 0.03, "structure_from_learned_potential": {"lattice_angstrom": [[11.26, 0.0, 0.0], [0.0, 11.26, 0.0], [0.0, 0.0, 11.26]], "sites_fractional": [["O", 0.2066, 0.2816, 0.4089], ["O", 0.0337, 0.7417, 0.1696], ["Be", 0.4791, 0.2822, 0.4397], ["O", 0.737, 0.5447, 0.4191], ["O", 0.1705, 0.1089, 0.1564], ["O", 0.9476, 0.14, 0.086], ["Be", 0.0261, 0.7658, 0.4935], ["Be", 0.4217, 0.912, 0.4931], ["Be", 0.6856, 0.1837, 0.3234], ["Be", 0.6876, 0.0403, 0.9788], ["Be", 0.4583, 0.4541, 0.6041], ["O", 0.7038, 0.5148, 0.9937], ["O", 0.7501, 0.2702, 0.017], ["O", 0.5612, 0.3681, 0.1332], ["Si", 0.4086, 0.2346, 0.6732], ["Be", 0.0269, 0.1038, 0.2028], ["O", 0.3543, 0.6595, 0.8779], ["O", 0.3975, 0.3979, 0.4884], ["Be", 0.64, 0.8124, 0.7847], ["Be", 0.1046, 0.5582, 0.51], ["O", 0.8696, 0.0263, 0.6421], ["O", 0.7217, 0.8901, 0.6935], ["O", 0.7876, 0.4489, 0.1791], ["Be", 0.7718, 0.7101, 0.2416], ["Be", 0.6592, 0.2871, 0.6889], ["O", 0.5296, 0.6703, 0.034], ["O", 0.8139, 0.6824, 0.1194], ["O", 0.1403, 0.6924, 0.5374], ["O", 0.582, 0.7423, 0.6652], ["Be", 0.4673, 0.1385, 0.2636], ["Be", 0.9369, 0.4228, 0.5009], ["O", 0.6186, 0.3003, 0.3798], ["Be", 0.8515, 0.9022, 0.8968], ["O", 0.2779, 0.2887, 0.6495], ["O", 0.7991, 0.2266, 0.2442], ["O", 0.6688, 0.1278, 0.6582], ["Be", 0.6345, 0.8514, 0.5884], ["O", 0.1308, 0.5278, 0.1175], ["O", 0.5118, 0.8699, 0.8216], ["Si", 0.0177, 0.7265, 0.8318], ["O", 0.1515, 0.7678, 0.8146], ["Be", 0.4196, 0.2225, 0.906], ["Si", 0.2278, 0.2064, 0.0688], ["O", 0.3661, 0.5066, 0.0742], ["Be", 0.7392, 0.303, 0.4609], ["Be", 0.871, 0.6513, 0.6553], ["O", 0.288, 0.4695, 0.2975], ["O", 0.5584, 0.5384, 0.5772], ["Si", 0.0679, 0.8574, 0.2427], ["O", 0.3549, 0.7274, 0.6601], ["O", 0.2391, 0.7179, 0.0431], ["Be", 0.1859, 0.9317, 0.4274], ["Be", 0.6145, 0.6077, 0.6833], ["Be", 0.139, 0.1692, 0.3817], ["O", 0.285, 0.8715, 0.5039], ["Be", 0.7505, 0.0247, 0.7347], ["O", 0.356, 0.1625, 0.0189], ["O", 0.421, 0.2603, 0.308], ["Be", 0.8623, 0.5962, 0.3988], ["Be", 0.6331, 0.0115, 0.1637], ["O", 0.1282, 0.4283, 0.7895], ["O", 0.4516, 0.3552, 0.9186], ["O", 0.0138, 0.1657, 0.3284], ["O", 0.4711, 0.8575, 0.3793], ["O", 0.716, 0.3631, 0.5789], ["Be", 0.4656, 0.4068, 0.0458], ["O", 0.0735, 0.8518, 0.3932], ["Be", 0.8102, 0.7911, 0.4567], ["Be", 0.2453, 0.7343, 0.9042], ["O", 0.8569, 0.7251, 0.348], ["Be", 0.8236, 0.3615, 0.2695], ["Be", 0.11, 0.6584, 0.0758], ["Be", 0.6259, 0.5735, 0.3436], ["Be", 0.8883, 0.2051, 0.3609], ["O", 0.9785, 0.5493, 0.456], ["O", 0.4176, 0.1525, 0.7884], ["O", 0.3642, 0.914, 0.0174], ["Be", 0.3652, 0.621, 0.7534], ["O", 0.779, 0.1589, 0.4472], ["O", 0.247, 0.322, 0.1552], ["Si", 0.2518, 0.4723, 0.1573], ["Be", 0.0242, 0.4819, 0.7169], ["Be", 0.6123, 0.8287, 0.3425], ["O", 0.5957, 0.1009, 0.2647], ["Be", 0.3934, 0.5067, 0.3863], ["Be", 0.2977, 0.8257, 0.1085], ["Be", 0.0772, 0.3389, 0.873], ["O", 0.8976, 0.8805, 0.0199], ["Be", 0.7873, 0.1036, 0.5701], ["O", 0.9013, 0.7737, 0.5665], ["Be", 0.4782, 0.435, 0.806], ["O", 0.5147, 0.5026, 0.3209], ["Be", 0.4693, 0.8184, 0.702], ["Be", 0.4777, 0.9194, 0.9389], ["Be", 0.804, 0.4151, 0.6822], ["Be", 0.8064, 0.1816, 0.1101], ["Be", 0.6912, 0.383, 0.0788], ["O", 0.4063, 0.7696, 0.1998], ["O", 0.9813, 0.6185, 0.7345], ["O", 0.365, 0.4902, 0.7161], ["Be", 0.8658, 0.8876, 0.6691], ["O", 0.9377, 0.4105, 0.6373], ["Be", 0.5492, 0.0747, 0.6076], ["O", 0.9225, 0.8335, 0.7942], ["O", 0.7005, 0.7314, 0.8797], ["O", 0.002, 0.6758, 0.9663], ["O", 0.2078, 0.8881, 0.2114], ["O", 0.392, 0.0299, 0.213], ["O", 0.349, 0.6576, 0.4282], ["Be", 0.8898, 0.989, 0.1011], ["Be", 0.4128, 0.0363, 0.0647], ["Be", 0.4592, 0.9042, 0.2405], ["O", 0.7666, 0.0122, 0.8726], ["Be", 0.3812, 0.6347, 0.0103], ["Be", 0.8095, 0.3056, 0.8984], ["Si", 0.2813, 0.7282, 0.5375], ["O", 0.5622, 0.5544, 0.8163], ["Be", 0.9248, 0.7504, 0.0648], ["Be", 0.4013, 0.7426, 0.3333], ["O", 0.4633, 0.1731, 0.5501], ["O", 0.7547, 0.0433, 0.1035], ["O", 0.7469, 0.3373, 0.784], ["Be", 0.2907, 0.3211, 0.3073], ["O", 0.1796, 0.4653, 0.567], ["Be", 0.6865, 0.5024, 0.5438], ["O", 0.5143, 0.3381, 0.6948], ["O", 0.9798, 0.9669, 0.2133], ["O", 0.7613, 0.5707, 0.657], ["O", 0.6891, 0.8467, 0.4579], ["O", 0.9481, 0.3042, 0.9006], ["O", 0.8715, 0.3496, 0.402], ["Be", 0.998, 0.216, 0.9889], ["O", 0.2119, 0.0503, 0.376], ["Be", 0.2348, 0.4237, 0.6961], ["O", 0.6327, 0.6957, 0.2741], ["Be", 0.7879, 0.5536, 0.0951], ["Si", 0.6268, 0.6213, 0.9312], ["O", 0.5071, 0.9413, 0.5936], ["O", 0.5941, 0.8834, 0.2011], ["O", 0.5523, 0.0229, 0.0131], ["O", 0.1368, 0.2419, 0.964], ["Be", 0.5476, 0.7417, 0.1576], ["Be", 0.5414, 0.3728, 0.2709], ["Be", 0.2547, 0.353, 0.5172], ["Be", 0.2487, 0.0229, 0.2415]]}, "structure_after_r2scan": {"lattice_angstrom": [[11.082, 0.146, 0.003], [0.146, 11.47, 0.143], [0.003, 0.143, 11.298]], "sites_fractional": [["O", 0.205, 0.2786, 0.4122], ["O", 0.0367, 0.7484, 0.1721], ["Be", 0.4778, 0.2841, 0.4376], ["O", 0.7359, 0.546, 0.4185], ["O", 0.1763, 0.1082, 0.1589], ["O", 0.9509, 0.1404, 0.0842], ["Be", 0.0242, 0.7683, 0.4941], ["Be", 0.4202, 0.9143, 0.4897], ["Be", 0.6907, 0.195, 0.328], ["Be", 0.682, 0.0346, 0.9809], ["Be", 0.4571, 0.452, 0.6024], ["O", 0.716, 0.5171, 0.9912], ["O", 0.7555, 0.2795, 0.0188], ["O", 0.5673, 0.3755, 0.1335], ["Si", 0.4104, 0.2357, 0.6747], ["Be", 0.031, 0.1038, 0.2032], ["O", 0.3482, 0.6498, 0.875], ["O", 0.3971, 0.3991, 0.4859], ["Be", 0.6302, 0.8112, 0.7836], ["Be", 0.1042, 0.5585, 0.5056], ["O", 0.8674, 0.0183, 0.6405], ["O", 0.7114, 0.8915, 0.6965], ["O", 0.7944, 0.4547, 0.1802], ["Be", 0.7676, 0.7175, 0.2377], ["Be", 0.6607, 0.2882, 0.6871], ["O", 0.524, 0.6507, 0.032], ["O", 0.8148, 0.6865, 0.1185], ["O", 0.1361, 0.6897, 0.5352], ["O", 0.5739, 0.7417, 0.665], ["Be", 0.4698, 0.138, 0.2664], ["Be", 0.941, 0.4243, 0.5003], ["O", 0.6212, 0.3094, 0.3788], ["Be", 0.8553, 0.9092, 0.8965], ["O", 0.2765, 0.2886, 0.6494], ["O", 0.8046, 0.2329, 0.2445], ["O", 0.6704, 0.1307, 0.6562], ["Be", 0.6238, 0.8572, 0.5895], ["O", 0.1253, 0.5332, 0.1216], ["O", 0.4927, 0.8595, 0.819], ["Si", 0.0141, 0.7258, 0.8328], ["O", 0.149, 0.766, 0.8127], ["Be", 0.4263, 0.2218, 0.9094], ["Si", 0.2309, 0.208, 0.0733], ["O", 0.36, 0.4982, 0.0719], ["Be", 0.7439, 0.3096, 0.4612], ["Be", 0.8672, 0.6496, 0.6559], ["O", 0.2849, 0.4651, 0.2969], ["O", 0.5532, 0.5397, 0.5759], ["Si", 0.0709, 0.8603, 0.2442], ["O", 0.3454, 0.7101, 0.6597], ["O", 0.2438, 0.7182, 0.0438], ["Be", 0.1859, 0.932, 0.4312], ["Be", 0.6101, 0.6072, 0.6804], ["Be", 0.1451, 0.1652, 0.3839], ["O", 0.2836, 0.8668, 0.5093], ["Be", 0.7447, 0.0232, 0.7346], ["O", 0.3626, 0.1675, 0.0253], ["O", 0.4187, 0.2561, 0.3095], ["Be", 0.8613, 0.5972, 0.3942], ["Be", 0.6598, 0.0178, 0.1987], ["O", 0.1282, 0.4287, 0.7905], ["O", 0.4581, 0.352, 0.92], ["O", 0.0191, 0.162, 0.3281], ["O", 0.4655, 0.853, 0.3777], ["O", 0.7173, 0.3668, 0.5776], ["Be", 0.4668, 0.4035, 0.0449], ["O", 0.0728, 0.8553, 0.3947], ["Be", 0.8074, 0.7862, 0.4581], ["Be", 0.2429, 0.7323, 0.904], ["O", 0.8529, 0.7264, 0.3467], ["Be", 0.8328, 0.3647, 0.2686], ["Be", 0.1105, 0.6632, 0.0795], ["Be", 0.6246, 0.5751, 0.3424], ["Be", 0.8947, 0.2079, 0.3627], ["O", 0.9786, 0.5478, 0.4509], ["O", 0.4191, 0.1567, 0.7923], ["O", 0.3566, 0.9204, 0.0163], ["Be", 0.3466, 0.6061, 0.7536], ["O", 0.7841, 0.1656, 0.4498], ["O", 0.2386, 0.3215, 0.1583], ["Si", 0.2458, 0.4683, 0.1581], ["Be", 0.0205, 0.484, 0.7211], ["Be", 0.6113, 0.8277, 0.348], ["O", 0.6034, 0.1104, 0.2772], ["Be", 0.3902, 0.5047, 0.3829], ["Be", 0.3009, 0.8279, 0.1054], ["Be", 0.0802, 0.3357, 0.8713], ["O", 0.9003, 0.8873, 0.0207], ["Be", 0.7893, 0.1044, 0.571], ["O", 0.8984, 0.7704, 0.5679], ["Be", 0.4814, 0.4298, 0.8054], ["O", 0.5127, 0.5077, 0.3157], ["Be", 0.453, 0.7834, 0.7199], ["Be", 0.4656, 0.925, 0.929], ["Be", 0.8029, 0.4161, 0.6814], ["Be", 0.8084, 0.1876, 0.1102], ["Be", 0.6997, 0.3911, 0.0792], ["O", 0.416, 0.7715, 0.1943], ["O", 0.9765, 0.6187, 0.7412], ["O", 0.3616, 0.4817, 0.7169], ["Be", 0.8577, 0.884, 0.6698], ["O", 0.9384, 0.4165, 0.6378], ["Be", 0.5531, 0.0809, 0.5954], ["O", 0.9173, 0.8331, 0.7955], ["O", 0.6915, 0.7274, 0.8769], ["O", 0.0024, 0.6817, 0.9702], ["O", 0.2137, 0.8874, 0.2148], ["O", 0.4027, 0.0283, 0.212], ["O", 0.3434, 0.659, 0.4212], ["Be", 0.8937, 0.9952, 0.0987], ["Be", 0.4173, 0.0357, 0.0623], ["Be", 0.474, 0.9047, 0.2382], ["O", 0.7645, 0.0136, 0.8726], ["Be", 0.3745, 0.6249, 0.0077], ["Be", 0.8101, 0.3081, 0.8969], ["Si", 0.2784, 0.7244, 0.5337], ["O", 0.5629, 0.5484, 0.8146], ["Be", 0.9249, 0.7574, 0.0667], ["Be", 0.3975, 0.7468, 0.3295], ["O", 0.4641, 0.1815, 0.5495], ["O", 0.754, 0.0518, 0.1042], ["O", 0.7456, 0.3378, 0.7825], ["Be", 0.2887, 0.3186, 0.3098], ["O", 0.179, 0.4647, 0.5644], ["Be", 0.6847, 0.5047, 0.5428], ["O", 0.5158, 0.3371, 0.6936], ["O", 0.9819, 0.9703, 0.2125], ["O", 0.7578, 0.5707, 0.6554], ["O", 0.6842, 0.8378, 0.4636], ["O", 0.9502, 0.3001, 0.8939], ["O", 0.8782, 0.3506, 0.4023], ["Be", 0.0014, 0.2139, 0.985], ["O", 0.2206, 0.0466, 0.378], ["Be", 0.2322, 0.419, 0.6941], ["O", 0.6288, 0.6926, 0.2681], ["Be", 0.7963, 0.5588, 0.0946], ["Si", 0.6263, 0.6142, 0.9267], ["O", 0.5135, 0.9568, 0.5738], ["O", 0.6155, 0.8972, 0.2237], ["O", 0.545, 0.0202, 0.993], ["O", 0.1411, 0.242, 0.9652], ["Be", 0.5358, 0.7036, 0.1573], ["Be", 0.5505, 0.3831, 0.2692], ["Be", 0.2521, 0.3518, 0.5166], ["Be", 0.2571, 0.0197, 0.2428]]}, "run_times": ["r²SCAN and HSE06 on the channel in our DFT code, 2 runs (3 to 12 atoms): 22 to 28 s each on 16 vCPUs (AMD EPYC, Intel Xeon).", "melt, quench and vibrations of the glass with PET-MAD, 6 runs (145 atoms): 2,583 to 5,007 s each on 4 vCPUs (AMD EPYC).", "r²SCAN relaxation of the glass in our DFT code, 6 runs (145 atoms): 66 to 202 s each on 16 vCPUs (AMD EPYC).", "levels of the glass in our DFT code, once with HSE06 and twice with dielectric-dependent PBE0, 6 runs (145 atoms): 202 to 421 s each on 16 vCPUs (AMD EPYC, Intel Xeon).", "melt and quench of the film with PET-MAD, 16 runs (172 atoms): 2,074 to 4,682 s each on 4 vCPUs (AMD EPYC).", "relaxation of the sheet on the film with PET-MAD and D3, 16 runs (208 atoms): 339 to 946 s each on 4 vCPUs (AMD EPYC).", "r²SCAN+rVV10 relaxation of the stack in our DFT code, 16 runs (208 atoms): 47 to 109 s each on 16 vCPUs (AMD EPYC, Intel Xeon)."]}